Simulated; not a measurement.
{"formula": "ScMg6Zr", "space_group": "P4/mmm", "property": "relaxed structure and formation energy", "method": {"name": "r²SCAN", "program": "dft", "known_error": "On alloys and other crystals with few anions or none in our tests, it missed measured formation enthalpies by 0.05 eV per atom and volumes by 1.5% on average. Its competing phases and elements may have used any of our builds. Put on one zero, their energies agreed within 0.13 meV per atom in nine of ten, but about one magnetic run in fifty ended in another state."}, "notes": ["A learned potential took the relaxation's first steps, and DFT finished it. No distortion of lower symmetry was looked for, except any that an order of spins or orbitals brings, so the crystal may be unstable against one.", "The hull is built from a list of measured and predicted phases of these elements, in the same method. Most of those were relaxed by a learned potential and then loosely by DFT, which in a few left the potential's cell as it was.", "In our tests the cohesive energies of 22 transition metals missed by 0.4 eV per atom on average, and a compound carries its elements' errors in proportion.", "The states at the Fermi level are averaged over about 0.1 eV.", "A label such as Mg1 counts that element's sites, in the structure's order.", "The formation energy is relative to hcp Sc (ferromagnetic in r²SCAN, unlike the real metal; the moments lower that metal by about 40 meV per Sc atom), hcp Mg and ω-Zr (lower in r²SCAN than its usual form).", "Our list of phases has no other structure of this formula, so none was compared.", "r²SCAN can give a metal moments that are too large, or that the real one lacks, and can choose the wrong order."], "values": {"formation_energy_eV_per_atom": -0.018, "energy_above_hull_meV_per_atom": 10, "cohesive_energy_eV_per_atom": 2.52, "band_gap_eV": 0.0, "states_at_fermi_level_per_eV_per_atom": 0.26, "unenhanced_sommerfeld_coefficient_mJ_per_K2_per_mol_of_atoms": 0.6, "density_g_per_cm3": 2.6, "volume_Å3_per_atom": 22.5, "magnetic_order": "antiferromagnetic", "kind_of_order_is_decided_in_this_method": true, "net_moment_μB_per_formula_unit": 0.0, "dimensions_of_bonding": 3, "is_polar": false, "nearest_neighbours_Å": {"Mg–Mg": 3.15, "Mg–Zr": 3.15, "Sc–Mg": 3.17}, "neighbours": {"Sc": "12 Mg (8 at 3.17 and 4 at 3.19 Å) [cuboctahedron]", "Mg1": "8 Mg at 3.17 Å and 4 Sc at 3.19 Å [cuboctahedron]", "Mg2": "8 Mg at 3.15 Å and 4 Zr at 3.19 Å [cuboctahedron]", "Mg3": "8 Mg (2 at 3.15, 2 at 3.17 and 4 at 3.19 Å), 2 Zr at 3.15 Å and 2 Sc at 3.17 Å [cuboctahedron]", "Zr": "12 Mg (8 at 3.15 and 4 at 3.19 Å) [cuboctahedron]"}, "lowest_mixture_of_other_formulas": [{"formula": "ScMg2Zr", "space_group": "P4mm", "share_of_atoms": 0.5, "formation_energy_eV_per_atom": -0.057, "structure_is_from": "Alexandria"}, {"formula": "Mg", "share_of_atoms": 0.5}], "energy_above_that_mixture_meV_per_atom": 10}, "structure": {"cell": {"a": 4.505, "c": 8.868}, "sites": [["Sc", "1a", 0, 0, 0], ["Mg", "1c", 0.5, 0.5, 0], ["Mg", "1d", 0.5, 0.5, 0.5], ["Mg", "4i", 0, 0.5, 0.251], ["Zr", "1b", 0, 0, 0.5]], "relaxed_in": "r²SCAN", "before_relaxation": {"source": "a calculated one from the Alexandria database", "space_group": "P4/mmm", "cell": {"a": 4.523, "c": 8.796}, "sites": [["Sc", "1a", 0, 0, 0], ["Mg", "1c", 0.5, 0.5, 0], ["Mg", "1d", 0.5, 0.5, 0.5], ["Mg", "4i", 0, 0.5, 0.254], ["Zr", "1b", 0, 0, 0.5]]}}, "notes_on_the_results": {"notes": ["Its electrons could fill whole bands, but these overlap the next by at least 0.93 eV."]}, "run_times": {"relaxation_and_ground_state": ["The learned potential PET-MAD, first guess at the structure, which DFT may not use (8 atoms): 13 s on 4 vCPUs (AMD EPYC).", "r²SCAN single point, 12 runs: from 8 s (8 atoms, 192 k-points, light settings) to 45 s (8 atoms, 486 k-points, spin-polarised) on 4 vCPUs (AMD EPYC), summing to 4.7 min.", "r²SCAN single point, 3 runs (16 atoms, spin-polarised): from 11 s (96 k-points, light settings) to 15 s (256 k-points) on 16 vCPUs (AMD EPYC), summing to 38 s.", "r²SCAN relaxation, 3 runs (spin-polarised, 4 steps): from 9 s to 12 s (both of those: 8 atoms, 192 k-points) on 16 vCPUs (AMD EPYC), summing to 33 s.", "r²SCAN single point with band energies (16 atoms, 256 k-points, bands at 72 k-points, spin-polarised): 23 s on 16 vCPUs (AMD EPYC).", "Together these used 45 vCPU-minutes."]}}